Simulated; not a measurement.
{"formula": "CuSn", "space_group": "Pnma", "property": "Bader charges", "method": {"name": "r²SCAN, with Bader's analysis of the density", "program": "our DFT code", "known_error": "In our tests on over 100 crystals, our DFT code's and VASP's mean charges of an element differed by 0.01 e in the median, and by about 0.3 e at most, in perchlorates, where our DFT code's match a calculation with all the electrons."}, "notes": ["A Bader charge is not an oxidation state: in a salt it's usually smaller, and in an alloy it also counts how the atoms share the space.", "Our own script averages the atoms' charges, and gives any maximum of the density on a bond between two like atoms of a non-metal or metalloid to those atoms.", "Electrons between the atoms, as in an electride, count as an atom's unless the density has a maximum there.", "The values leave out spin–orbit coupling.", "The remaining notes are on the crystal's structure and ground state.", "r²SCAN puts grey tin, the reference for Sn, about 0.1 eV per atom too far below white tin, the metal (against the real difference in Mehl et al., arXiv:2010.07168). So a metal's formation energy can be about 0.1 eV too high for each Sn atom, as our fit to measured intermetallics also finds, with a wide scatter. That changes its energy above the hull only where elemental Sn is a competing phase."], "caution": "The crystal's structure or ground state is in some doubt; see the notes after the results.", "structure": {"cell": {"a": 6.883, "b": 4.306, "c": 5.025}, "sites": [["Cu", "4c", 0.0004, 0.25, 0.1236], ["Sn", "4c", 0.1523, 0.25, 0.6183]], "relaxed_in": "r²SCAN", "starting_structure": "a calculated one from the Alexandria database"}, "values": {"mean_charges_e": {"Cu": -0.23, "Sn": 0.23}, "mean_basin_volumes_Å3": {"Cu": 14.7, "Sn": 22.5}}, "ground_state": {"method": "r²SCAN", "program": "our DFT code", "energy_above_hull_meV_per_atom": 113, "magnetic_order": "none"}, "notes_on_the_results": {"notes": ["The remaining notes are on the crystal's structure and ground state.", "Another structure of this formula, one from the Materials Project in space group P6_3/mmc, lies 101 meV per atom below the crystal."]}, "run_times": {"this_property": ["Our DFT code, r²SCAN single point with Bader charges (8 atoms, 560 k-points): 40 s on 4 vCPUs (Intel Xeon)."]}}